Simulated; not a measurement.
{"formula": "SrMgIrZn", "space_group": "R3m", "property": "electric field gradients and quadrupole couplings", "method": {"name": "r²SCAN", "program": "dft", "known_error": "These runs use's own PAW data, which differ from the ground state's."}, "notes": ["The gradients are for atoms at rest. Vzz is the tensor's principal value of largest size. A coupling is the size of eQVzz/h, for the isotope's tabulated quadrupole moment Q (Stone, IAEA, INDC(NDS)-0833, 2021).", "Spin–orbit coupling is left out, which can move the gradients at and beside Ir. In our tests it moved some heavy elements' by next to nothing, and Bi's in Bi₂Se₃ by over half."], "caution": "Some of these results are doubtful; see the notes after them.", "values": {"sites": {"Sr": {"Vzz_1e21_V_per_m2": -6.93, "asymmetry": 0.0, "isotope": "87Sr", "quadrupole_coupling_size_MHz": 51.1, "highest_NQR_line_MHz": 8.51}, "Mg": {"Vzz_1e21_V_per_m2": 2.45, "asymmetry": 0.0, "isotope": "25Mg", "quadrupole_coupling_size_MHz": 11.8, "highest_NQR_line_MHz": 3.53}, "Ir": {"Vzz_1e21_V_per_m2": 12.3, "asymmetry": 0.0, "Vzz_axis": "along c", "isotope": "191Ir", "quadrupole_coupling_size_MHz": 243, "highest_NQR_line_MHz": 121}, "Zn": {"Vzz_1e21_V_per_m2": 8.5, "asymmetry": 0.0, "isotope": "67Zn", "quadrupole_coupling_size_MHz": 25.1, "highest_NQR_line_MHz": 7.52}}}, "structure": {"cell": {"a": 4.421, "c": 16.77}, "sites": [["Sr", "3a", 0, 0, 0], ["Mg", "3a", 0, 0, 0.1885], ["Ir", "3a", 0, 0, 0.803], ["Zn", "3a", 0, 0, 0.4636]], "relaxed_in": "r²SCAN", "starting_structure": "a calculated one from the Alexandria database"}, "ground_state": {"method": "r²SCAN", "program": "dft", "energy_above_hull_meV_per_atom": 87, "magnetic_order": "none"}, "notes_on_the_results": {"notes": ["By Löwdin's projections in the DFT code, Ir's d orbitals hold 8.65 electrons, and dxy + dx²−y² − (dxz + dyz)/2 − dz² is −0.05, with z along the axis of Vzz. These counts move charge from anions to cations, so they compare only between sites with like neighbours, and to about 0.03 electron. A positive imbalance makes Vzz more positive, but uneven p orbitals, which aren't counted, often outweigh it.", "The gradient at Ir is less sure than the known error says.", "At Sr, Mg and Zn, a coarser mesh of k-points may change the gradient by up to a quarter, or by 0.04 × 10²¹ V/m² where it is small."]}, "run_times": {"this_property": ["r²SCAN single point with electric field gradients (4 atoms, 12,800 k-points): 87 s on 4 vCPUs (Intel Xeon).", "r²SCAN single point with electric field gradients on a coarser k-mesh as a check (4 atoms, 5,324 k-points): 55 s on 4 vCPUs (Intel Xeon).", "r²SCAN single point (4 atoms, 2,560 k-points): 33 s on 4 vCPUs (AMD EPYC).", "Together these used 12 vCPU-minutes."]}}